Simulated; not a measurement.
{"formula": "MnC20O4N2H12", "space_group": "C2/c", "property": "a calculation that gave no result", "of": {"calculation": "an absorption spectrum", "settings": {"gap": "HSE06", "wavelength": 589, "thickness": 500}}, "method": {"name": "an absorption spectrum, for the crystal as relaxed in r²SCAN+rVV10", "program": "dft"}, "notes": ["The remaining notes are on the crystal's structure and ground state.", "Without a U, the gap in r²SCAN+rVV10 of a compound with moments on an open d shell can be several times too narrow.", "r²SCAN+rVV10 can choose the wrong magnetic order, or give one to a crystal that really has none."], "caution": "The crystal's structure or ground state is in some doubt; see the notes after the results.", "structure": {"cell": {"a": 17.295, "b": 10.152, "c": 9.158, "beta": 96.09}, "sites": [["N", "8f", 0.057, 0.2344, 0.3645], ["H", "8f", 0.0571, 0.3132, 0.8402], ["H", "8f", 0.1335, 0.1393, 0.515], ["H", "8f", 0.1566, 0.4398, 1.0037], ["H", "8f", 0.1833, 0.1549, 0.7709], ["H", "8f", 0.2037, 0.3432, 0.6041], ["H", "8f", 0.1937, 0.2115, 0.2335], ["Mn", "4e", 0, 0.0491, 0.25], ["C", "8f", 0.0317, 0.3515, 0.3076], ["C", "8f", 0.0317, 0.4059, 0.8006], ["C", "8f", 0.0646, 0.4733, 0.3574], ["C", "8f", 0.1084, 0.0996, 1.0057], ["C", "8f", 0.1163, 0.2344, 0.4687], ["C", "8f", 0.129, 0.4691, 0.4646], ["C", "8f", 0.155, 0.3493, 0.5198], ["C", "8f", 0.182, 0.1765, 1.0025], ["C", "8f", 0.2131, 0.1978, 0.8698], ["C", "8f", 0.2195, 0.2288, 0.1323], ["O", "8f", 0.0652, 0.0876, 0.8869], ["O", "8f", 0.0959, 0.0519, 0.1283]], "relaxed_in": "r²SCAN+rVV10", "starting_structure": "a measured one from the Crystallography Open Database"}, "ground_state": {"method": "r²SCAN+rVV10", "program": "dft", "energy_above_hull_meV_per_atom": 189, "magnetic_order": "antiferromagnetic"}, "notes_on_the_results": {"notes": ["The electrons settled in another state when the spectrum was calculated.", "The remaining notes are on the crystal's structure and ground state.", "Its volume ends 6% smaller than in the measured structure from which it began."]}, "run_times": {"this_calculation": ["r²SCAN+rVV10 single point with independent-particle optics (78 atoms, 50 k-points, 342 bands, k·p interpolation between the k-points, spin-polarised): 3.1 min on 16 vCPUs (AMD EPYC).", "r²SCAN+rVV10 single point with independent-particle optics (78 atoms, 50 k-points, 1 k-point for the optics, 104 empty bands, spin-polarised): 8.0 min on 32 vCPUs (AMD EPYC).", "Together these used 5.1 vCPU-hours."]}}